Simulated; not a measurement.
{"material": "amorphous Ta₃₉Zr₃₁Hf₃₀ oxide", "family": "amorphous high-κ oxides", "design": {"base": "Ta", "second": "Zr", "second_percent": 31, "third": "Hf", "third_percent": 30, "fourth": null, "fourth_percent": 0, "nitrogen": 0}, "nominal_atomic_percent": {"Hf": 9.39, "O": 68.7, "Ta": 12.21, "Zr": 9.7}, "method": "One cell of this glass, which learned potentials quenched from the melt and DFT then relaxed. One cell's values scatter about the glass's. Springs kept the hot anions from pairing. So fast a quench leaves more disorder than a real glass has, and the composition may really crystallise or unmix. VASP then calculated the cells in r²SCAN+rVV10 at one k-point, without spin. A cell counts as relaxed if no force is over 0.15 eV/Å. A learned potential proposes how the ions follow a strain or a field, and directions in which it slides are pinned. That can leave one cell's modulus a fifth too high. The moduli are Voigt's averages, an upper bound. Neighbours are counted within 1.32 times the cation's usual distance to its three nearest anions, and their means are over the cations. The mean bond length averages each kind of bond's median. The formation energy is from the elements' crystals and molecules, whose runs had their own cutoff and k-meshes, with no correction. The electrons' responses are plain r²SCAN's. The spectrum is of independent electrons on a finer mesh, with the empty bands raised by HSE06's shift. Tauc's line is fitted where α is 30,000 to 200,000 per cm, and no gap is given where it ends well below the cells' lowest transitions. The index is at 633 nm, from ε∞ in a finite field, with that spectrum's dispersion.", "check_against_measurements": {"summary": "Against measurements on dense films and bulk glasses of oxides and oxynitrides, this method's mean error, and its root-mean-square error in a change, were: density 1% low and 5% (45 cases); Young's modulus 18% low and 21% (29 cases); index 1% high and 3% (34 cases); dielectric constant κ 3% low and 37% (76 cases); Tauc gap 13% low and 23% (31 cases, and 1 with no value). Over amorphous materials of all sorts, they were 1% high and 2% for 50 bond lengths, and 1% high and 13% for 53 coordination numbers. No formation energy or thermal conductivity was compared.", "properties": {"density": {"bar": "met", "least_change_taken_as_resolved": "12%"}, "Young's modulus": {"bar": "missed, with an error in a change of 21% (23% among films), against a bar of 11% and 64% for predicting no change", "least_change_taken_as_resolved": "26%"}, "refractive index": {"bar": "missed, with an error in a change of 4.1% among films, against a bar of 3.5% and 19% for predicting no change", "least_change_taken_as_resolved": "7%"}, "dielectric constant κ": {"bar": "missed, with an error in a change of 37% (45% among films), against a bar of 15% and 90% for predicting no change", "least_change_taken_as_resolved": "57%"}, "Tauc gap": {"bar": "missed, with an error in a change of 23%, against a bar of 9% and 39% for predicting no change", "least_change_taken_as_resolved": "26%"}, "mean bond length": {"bar": "missed, with an error in a change of 2.7% among films, against a bar of 2% and 22% for predicting no change", "least_change_taken_as_resolved": "4%"}, "mean coordination number": {"bar": "missed, with an error in a change of 13% (15% among films), against a bar of 10% and 69% for predicting no change", "least_change_taken_as_resolved": "17%"}}}, "known_limit": "In the comparison with measurements, five of nine films with much La or Zr had a calculated κ of 1.6 to 1.8 times the measured one, though two of LaLuO₃ had a third too little. So a rise in κ that comes from adding either may not be real.", "atoms_in_the_cell": {"Hf": 9, "O": 68, "Ta": 12, "Zr": 10}, "density_g_per_cm3": 7.483, "youngs_modulus_gpa": 109.255, "mean_coordination": 6.194, "mean_bond_length_angstrom": 2.062, "formation_energy_ev_per_atom": -3.4, "static_dielectric_constant": 19.22, "refractive_index": 2.129, "tauc_gap_ev": 4.819, "bulk_modulus_gpa": 89.537, "shear_modulus_gpa": 42.131, "electronic_dielectric_constant": 4.372, "hse06_gap_between_levels_at_gamma_ev": 5.063, "failures": [], "structure_from_the_learned_potential": {"cubic_cell_side_angstrom": 10.884, "positions_angstrom": {"Hf": [[5.195, 7.973, 2.641], [2.338, 3.517, 9.0], [0.402, 0.882, 2.239], [4.347, 10.855, 2.59], [7.86, 0.363, 9.959], [10.564, 5.693, 8.899], [3.539, 8.321, 10.384], [5.599, 2.365, 8.423], [7.893, 5.81, 1.237]], "O": [[7.796, 0.797, 1.193], [1.985, 7.906, 9.106], [10.374, 7.921, 9.314], [3.698, 9.824, 4.108], [9.664, 2.014, 3.805], [9.666, 7.192, 5.351], [0.424, 6.828, 7.048], [1.791, 5.377, 8.439], [0.117, 1.775, 6.299], [8.797, 6.644, 8.004], [6.838, 3.336, 3.045], [3.569, 2.269, 4.446], [1.375, 8.34, 0.645], [9.455, 1.485, 9.468], [5.807, 7.71, 4.54], [4.085, 6.442, 10.478], [9.179, 4.231, 1.845], [9.007, 0.701, 6.929], [9.638, 5.676, 10.757], [1.213, 8.789, 3.484], [1.366, 1.726, 8.853], [8.049, 8.644, 3.433], [8.303, 9.542, 8.396], [10.606, 9.794, 5.662], [2.542, 0.494, 6.379], [9.782, 4.216, 7.93], [5.421, 2.058, 6.423], [0.796, 0.321, 0.267], [8.608, 7.809, 1.14], [5.584, 1.383, 3.238], [2.741, 3.152, 7.036], [6.462, 4.257, 0.607], [2.629, 2.774, 0.014], [6.121, 6.651, 1.704], [4.001, 1.156, 8.995], [4.298, 6.48, 7.338], [0.495, 4.006, 9.995], [4.893, 4.474, 4.691], [0.476, 6.205, 3.552], [7.902, 8.665, 6.208], [4.648, 1.024, 0.757], [3.836, 8.947, 1.427], [7.144, 6.494, 10.163], [9.707, 10.522, 2.642], [5.422, 10.124, 6.487], [2.498, 0.607, 1.925], [3.602, 6.869, 3.361], [6.667, 4.177, 8.338], [6.159, 9.798, 2.336], [1.169, 3.93, 4.982], [9.603, 4.695, 5.384], [0.456, 2.769, 1.751], [2.643, 8.8, 6.707], [7.157, 9.518, 10.825], [6.729, 0.603, 8.244], [8.1, 5.895, 3.366], [2.486, 10.179, 9.777], [9.61, 9.819, 10.833], [7.862, 0.165, 4.951], [7.397, 3.349, 5.49], [4.692, 9.014, 8.982], [1.338, 5.599, 1.274], [1.004, 0.726, 4.209], [6.907, 6.047, 5.925], [6.652, 2.022, 10.17], [4.329, 3.817, 9.218], [2.386, 6.247, 5.646], [0.146, 10.136, 8.307]], "Ta": [[9.775, 0.593, 5.11], [0.037, 4.385, 0.884], [8.152, 9.657, 1.815], [7.254, 10.404, 6.679], [2.089, 2.293, 5.559], [2.49, 6.971, 7.508], [10.663, 1.095, 8.131], [5.61, 2.747, 4.677], [7.862, 7.255, 4.697], [0.419, 5.662, 5.264], [0.559, 9.41, 10.216], [2.823, 0.975, 10.851]], "Zr": [[6.363, 2.212, 1.314], [5.579, 5.253, 9.986], [8.65, 3.774, 3.832], [8.355, 8.073, 9.921], [1.837, 7.295, 2.429], [8.066, 4.75, 7.021], [1.916, 9.825, 5.014], [9.804, 8.376, 7.127], [3.848, 10.349, 7.747], [4.581, 6.274, 5.302]]}}, "structure_relaxed_by_dft": {"cubic_cell_side_angstrom": 10.864, "positions_angstrom": {"Hf": [[5.255, 7.78, 2.481], [2.39, 3.532, 9.022], [0.41, 0.906, 2.281], [4.33, 10.714, 2.556], [7.753, 0.316, 9.902], [10.585, 5.695, 8.869], [3.451, 8.331, 10.351], [5.571, 2.4, 8.409], [7.954, 5.721, 1.182]], "O": [[7.719, 0.728, 1.168], [1.902, 7.902, 9.1], [10.313, 7.928, 9.285], [3.657, 9.848, 4.155], [9.683, 2.026, 3.788], [9.715, 7.223, 5.301], [0.438, 6.849, 7.042], [1.815, 5.365, 8.379], [0.116, 1.818, 6.359], [8.807, 6.635, 7.943], [6.854, 3.237, 3.061], [3.577, 2.326, 4.488], [1.326, 8.367, 0.665], [9.336, 1.505, 9.537], [5.872, 7.644, 4.376], [3.98, 6.458, 10.38], [9.264, 4.249, 1.883], [8.919, 0.822, 6.97], [9.693, 5.679, 10.758], [1.207, 8.748, 3.554], [1.325, 1.776, 8.926], [8.125, 8.636, 3.402], [8.246, 9.539, 8.34], [10.553, 9.845, 5.695], [2.553, 0.524, 6.418], [9.775, 4.192, 7.938], [5.476, 1.966, 6.398], [0.741, 0.337, 0.29], [8.502, 7.74, 1.106], [5.488, 1.338, 3.196], [2.823, 3.142, 7.077], [6.597, 4.128, 0.621], [2.666, 2.805, 0.078], [5.994, 6.415, 1.383], [3.922, 1.239, 8.978], [4.318, 6.504, 7.299], [0.554, 4.046, 9.99], [4.944, 4.465, 4.711], [0.517, 6.165, 3.509], [7.904, 8.668, 6.146], [4.61, 0.888, 0.717], [3.762, 8.782, 1.488], [7.213, 6.366, 10.038], [9.706, 10.512, 2.553], [5.414, 9.994, 6.37], [2.477, 0.558, 1.941], [3.665, 6.807, 3.341], [6.651, 4.154, 8.327], [6.136, 9.647, 2.285], [1.177, 3.952, 5.07], [9.574, 4.744, 5.365], [0.539, 2.789, 1.764], [2.653, 8.841, 6.757], [7.081, 9.448, 10.756], [6.518, 0.489, 8.244], [7.997, 5.885, 3.299], [2.44, 10.183, 9.766], [9.518, 9.769, 10.822], [7.862, 0.217, 4.946], [7.394, 3.366, 5.492], [4.64, 9.007, 8.972], [1.463, 5.635, 1.26], [1.008, 0.766, 4.265], [6.904, 6.079, 5.913], [6.554, 1.962, 10.133], [4.365, 3.852, 9.291], [2.395, 6.322, 5.621], [0.082, 10.212, 8.332]], "Ta": [[9.764, 0.673, 5.171], [0.141, 4.417, 0.914], [8.164, 9.62, 1.761], [7.205, 10.392, 6.643], [2.1, 2.309, 5.602], [2.511, 6.993, 7.492], [10.573, 1.198, 8.202], [5.603, 2.709, 4.654], [7.892, 7.252, 4.66], [0.43, 5.703, 5.251], [0.518, 9.422, 10.194], [2.777, 0.993, 10.839]], "Zr": [[6.318, 2.148, 1.307], [5.555, 5.28, 10.148], [8.643, 3.779, 3.839], [8.295, 8.029, 9.861], [1.894, 7.33, 2.43], [8.038, 4.762, 7.038], [1.904, 9.833, 5.062], [9.784, 8.386, 7.104], [3.935, 10.4, 7.723], [4.629, 6.282, 5.276]]}}, "run_times": ["melt and quench on the learned potential PET-MAD-S 1.6 (with VASP's single points, to correct its pressure), 6 runs (99 atoms): 5,233 to 12,994 s each on 4 vCPUs (AMD EPYC, Intel Xeon).", "r²SCAN+rVV10 relaxation in VASP, 6 runs (99 atoms): 618 to 1,696 s each on 16 vCPUs (AMD EPYC).", "r²SCAN response to a field in VASP, 4 runs (99 atoms): 1,136 to 3,848 s each on 16 vCPUs (AMD EPYC, Intel Xeon).", "r²SCAN+rVV10 force constants in VASP, 4 runs (99 atoms): 610 to 996 s each on 16 vCPUs (AMD EPYC).", "r²SCAN+rVV10 elastic constants in VASP, 6 runs (99 atoms): 820 to 2,060 s each on 16 vCPUs (AMD EPYC, Intel Xeon).", "HSE06 levels in VASP, 4 runs (99 atoms): 171 to 573 s each on 16 vCPUs (AMD EPYC, Intel Xeon).", "r²SCAN optical spectrum in VASP, 4 runs (99 atoms): 752 to 1,386 s each on 16 vCPUs (AMD EPYC)."]}